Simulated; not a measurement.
{"material": "amorphous Hf₀.₆Sc₀.₄O₁.₈ on Ge", "family": "amorphous insulators on silicon, germanium and other cubic channels", "design": {"channel": "Ge", "host": "Hf", "guest": "Sc", "share": 0.4, "nitrogen": 0}, "what": "one cell of amorphous Hf₀.₆Sc₀.₄O₁.₈", "formula": "Hf21Sc14O63", "method": "Quenched from the melt with the learned potential PET-MAD, which also gave the vibrations, and relaxed with its cell in r²SCAN (our DFT code). The gap with vibrations is from one snapshot, so its difference from the gap at rest is noisy. A gap is at Γ. It passes over one filled level for every 20 anions, and up to as many empty ones that are spread over fewer than ten atoms. The optical permittivity is from r²SCAN in VASP.", "check_against_measurements": {"summary": "This method failed its check, against internal photoemission from one group on 12 channels and photoemission from seven groups on silicon. Between channels, a change in the insulator's conduction edge over the channel's valence edge was 0.68 eV off (root mean square), where 0.5 was allowed and predicting no change gives 0.70. A change of insulator was 0.69 eV off for electrons, against 0.64, and 0.87 for holes, against 0.92. Without silica, both were about twice as far off as predicting no change. Against internal photoemission, the conduction edges of insulators other than silica lay 0.5 eV too low on silicon, on average, and 0.5 eV too high on germanium. Barriers for holes were 0.7 eV too high on average, and Al₂O₃'s and HfO₂'s on silicon 0.9 to 2.3 eV too high. Nine of the alloy channels weren't compared, SiGe among them. The channel's gap, which the barrier for electrons subtracts, is unchecked, as are the density, the permittivity and the bonds.", "properties": {}}, "caveats": ["By our own rule, a cell is partly crystallised if its cations' strongest Bragg peak is over half a perfect crystal's. Glassy ones have 0.15 to 0.4 of it, and some lie between.", "The hybrid's gaps of these glasses can miss those of real films by about 2 eV either way. Silica's is 9.9 eV against a measured 8.9 (Afanas'ev and Stesmans, 2000)."], "quench_ps": 13.8, "partly_crystallised": false, "density_g_cm3": 7.111, "optical_permittivity_zz": 4.174, "gap_ev": {"r2scan": 4.334, "hse06": 5.53, "dielectric_dependent_pbe0": 6.191, "dielectric_dependent_pbe0_with_vibrations": 5.945}, "cations": {"Hf": {"anions_around": 6.19, "median_bond_angstrom": 2.098}, "Sc": {"anions_around": 6.071, "median_bond_angstrom": 2.127}}, "largest_force_left_ev_angstrom": 0.046, "structure_from_learned_potential": {"lattice_angstrom": [[10.865, 0.0, 0.0], [0.0, 10.865, 0.0], [0.0, 0.0, 10.865]], "sites_fractional": [["O", 0.2092, 0.51, 0.0828], ["Hf", 0.0706, 0.838, 0.2421], ["Hf", 0.7745, 0.013, 0.7167], ["Hf", 0.8813, 0.6123, 0.3423], ["O", 0.8635, 0.3041, 0.5359], ["O", 0.9136, 0.1252, 0.7723], ["O", 0.9578, 0.6864, 0.1746], ["Hf", 0.1815, 0.6014, 0.6995], ["Hf", 0.1668, 0.4372, 0.4523], ["Sc", 0.8091, 0.7808, 0.0623], ["O", 0.0316, 0.6959, 0.6621], ["O", 0.2585, 0.6041, 0.5261], ["Hf", 0.4915, 0.4649, 0.4254], ["Sc", 0.5981, 0.5693, 0.1112], ["O", 0.6519, 0.7035, 0.9827], ["O", 0.6536, 0.1593, 0.0151], ["O", 0.958, 0.7689, 0.3877], ["O", 0.1772, 0.0285, 0.9387], ["Hf", 0.5926, 0.7846, 0.2926], ["O", 0.2419, 0.0469, 0.2683], ["Sc", 0.4273, 0.8708, 0.7401], ["Hf", 0.8628, 0.9267, 0.4423], ["O", 0.5638, 0.4376, 0.2588], ["O", 0.5719, 0.1178, 0.423], ["O", 0.0384, 0.8696, 0.8277], ["Sc", 0.9709, 0.0115, 0.9268], ["O", 0.6518, 0.4082, 0.7859], ["O", 0.3741, 0.1589, 0.9437], ["O", 0.4731, 0.7759, 0.5977], ["Hf", 0.7988, 0.4945, 0.8852], ["O", 0.9275, 0.9285, 0.1107], ["O", 0.8955, 0.6615, 0.9319], ["Sc", 0.6153, 0.3029, 0.1328], ["O", 0.7729, 0.5657, 0.4837], ["O", 0.4297, 0.9778, 0.1243], ["O", 0.483, 0.7145, 0.1551], ["Hf", 0.5402, 0.1404, 0.8714], ["O", 0.434, 0.2602, 0.7566], ["O", 0.107, 0.2601, 0.4711], ["O", 0.6711, 0.8942, 0.1457], ["O", 0.2139, 0.7547, 0.3113], ["Sc", 0.1973, 0.8351, 0.9101], ["O", 0.7512, 0.2443, 0.2361], ["O", 0.1153, 0.4348, 0.6358], ["O", 0.6287, 0.1292, 0.7027], ["Hf", 0.0548, 0.2919, 0.9974], ["O", 0.5661, 0.5321, 0.5968], ["O", 0.3832, 0.7771, 0.922], ["Hf", 0.7416, 0.199, 0.4167], ["O", 0.698, 0.838, 0.6929], ["O", 0.6258, 0.3277, 0.5057], ["Sc", 0.2816, 0.0925, 0.0843], ["O", 0.4393, 0.2206, 0.1919], ["O", 0.7291, 0.6574, 0.2267], ["O", 0.1938, 0.2613, 0.1089], ["O", 0.4499, 0.4654, 0.0391], ["O", 0.3887, 0.0458, 0.6934], ["O", 0.1443, 0.7848, 0.0761], ["Hf", 0.0072, 0.2625, 0.6622], ["O", 0.5432, 0.9571, 0.8722], ["O", 0.9124, 0.898, 0.6238], ["O", 0.0264, 0.9884, 0.3673], ["O", 0.3173, 0.438, 0.338], ["O", 0.1198, 0.2691, 0.8283], ["Hf", 0.5248, 0.8492, 0.0241], ["Sc", 0.4737, 0.4352, 0.7258], ["Hf", 0.7507, 0.4325, 0.6197], ["Sc", 0.792, 0.0732, 0.1379], ["O", 0.9368, 0.1644, 0.039], ["Hf", 0.1691, 0.0832, 0.4474], ["Sc", 0.2598, 0.1443, 0.7946], ["O", 0.8144, 0.9202, 0.8863], ["Hf", 0.6451, 0.7036, 0.5816], ["O", 0.3463, 0.136, 0.4577], ["Hf", 0.0588, 0.6081, 0.0387], ["O", 0.1261, 0.095, 0.6421], ["Hf", 0.4764, 0.1872, 0.5805], ["O", 0.7848, 0.0342, 0.3155], ["O", 0.5034, 0.6529, 0.3998], ["Hf", 0.4316, 0.0653, 0.3024], ["O", 0.9622, 0.4477, 0.0011], ["O", 0.8035, 0.0744, 0.5405], ["O", 0.3444, 0.5395, 0.7916], ["O", 0.8893, 0.3911, 0.757], ["O", 0.4553, 0.8886, 0.3632], ["O", 0.3964, 0.3608, 0.5546], ["Sc", 0.8799, 0.7604, 0.7645], ["O", 0.1573, 0.6411, 0.8865], ["O", 0.0243, 0.5006, 0.3613], ["O", 0.713, 0.8072, 0.4367], ["Sc", 0.3331, 0.3814, 0.1625], ["Sc", 0.0997, 0.8811, 0.6487], ["Hf", 0.3303, 0.7661, 0.449], ["O", 0.2521, 0.7993, 0.7252], ["O", 0.2238, 0.907, 0.5079], ["O", 0.7076, 0.4389, 0.035], ["O", 0.7692, 0.6078, 0.7203], ["Sc", 0.3368, 0.5926, 0.9658]]}, "structure_after_r2scan": {"lattice_angstrom": [[10.632, -0.368, -0.109], [-0.368, 10.816, 0.142], [-0.109, 0.142, 10.952]], "sites_fractional": [["O", 0.2021, 0.4945, 0.0792], ["Hf", 0.0923, 0.8599, 0.2425], ["Hf", 0.7612, 0.0052, 0.7209], ["Hf", 0.8819, 0.6225, 0.3471], ["O", 0.8562, 0.3127, 0.5402], ["O", 0.9076, 0.1206, 0.7786], ["O", 0.9573, 0.6852, 0.1782], ["Hf", 0.1757, 0.6032, 0.7062], ["Hf", 0.1597, 0.4407, 0.4574], ["Sc", 0.8189, 0.7828, 0.0672], ["O", 0.0201, 0.6884, 0.6721], ["O", 0.248, 0.6038, 0.5316], ["Hf", 0.4852, 0.4615, 0.4229], ["Sc", 0.5965, 0.5741, 0.1059], ["O", 0.6523, 0.715, 0.9831], ["O", 0.6723, 0.1715, 0.0212], ["O", 0.9624, 0.7842, 0.3876], ["O", 0.1901, 0.026, 0.9337], ["Hf", 0.5871, 0.7846, 0.2836], ["O", 0.2366, 0.0109, 0.25], ["Sc", 0.4467, 0.8731, 0.7327], ["Hf", 0.8616, 0.9319, 0.4438], ["O", 0.5433, 0.4355, 0.2514], ["O", 0.5668, 0.1072, 0.4292], ["O", 0.0407, 0.8708, 0.8267], ["Sc", 0.9801, 0.0138, 0.9266], ["O", 0.638, 0.3764, 0.7977], ["O", 0.4026, 0.1548, 0.9367], ["O", 0.4605, 0.7664, 0.592], ["Hf", 0.8031, 0.4825, 0.8903], ["O", 0.9427, 0.9347, 0.1125], ["O", 0.8966, 0.6565, 0.941], ["Sc", 0.6234, 0.3013, 0.1422], ["O", 0.7714, 0.5707, 0.4916], ["O", 0.4481, 0.9764, 0.1248], ["O", 0.4799, 0.7153, 0.1434], ["Hf", 0.5702, 0.178, 0.8616], ["O", 0.4251, 0.2527, 0.7444], ["O", 0.0946, 0.2597, 0.4812], ["O", 0.6866, 0.8988, 0.1439], ["O", 0.2089, 0.7407, 0.3085], ["Sc", 0.2037, 0.8354, 0.9066], ["O", 0.7612, 0.2558, 0.2488], ["O", 0.1076, 0.4325, 0.6414], ["O", 0.6327, 0.1398, 0.6871], ["Hf", 0.077, 0.304, 0.9962], ["O", 0.5622, 0.5234, 0.6015], ["O", 0.3952, 0.7914, 0.9109], ["Hf", 0.7404, 0.1977, 0.4242], ["O", 0.6659, 0.8323, 0.6994], ["O", 0.6165, 0.328, 0.4971], ["Sc", 0.3016, 0.0925, 0.0755], ["O", 0.4433, 0.2121, 0.19], ["O", 0.7237, 0.6612, 0.2318], ["O", 0.2126, 0.2504, 0.1059], ["O", 0.4452, 0.4694, 0.03], ["O", 0.383, 0.0362, 0.6751], ["O", 0.1509, 0.7888, 0.0751], ["Hf", 0.9992, 0.2618, 0.666], ["O", 0.5754, 0.9839, 0.8616], ["O", 0.895, 0.886, 0.6283], ["O", 0.0208, 0.01, 0.3622], ["O", 0.3066, 0.4378, 0.3386], ["O", 0.1285, 0.263, 0.8293], ["Hf", 0.5431, 0.8673, 0.0128], ["Sc", 0.4569, 0.4326, 0.7259], ["Hf", 0.7446, 0.4313, 0.6228], ["Sc", 0.8067, 0.0823, 0.1442], ["O", 0.9535, 0.1694, 0.0369], ["Hf", 0.1607, 0.0895, 0.4593], ["Sc", 0.2672, 0.1379, 0.7915], ["O", 0.8199, 0.908, 0.8885], ["Hf", 0.6329, 0.7016, 0.5748], ["O", 0.3392, 0.1453, 0.4346], ["Hf", 0.0581, 0.6095, 0.0494], ["O", 0.1235, 0.0858, 0.6434], ["Hf", 0.4694, 0.1858, 0.5727], ["O", 0.7773, 0.0397, 0.3203], ["O", 0.5069, 0.6479, 0.4017], ["Hf", 0.4287, 0.0546, 0.3005], ["O", 0.9628, 0.4426, 0.9978], ["O", 0.8141, 0.0756, 0.5468], ["O", 0.3402, 0.5416, 0.7953], ["O", 0.883, 0.3828, 0.7594], ["O", 0.4528, 0.8802, 0.3612], ["O", 0.3815, 0.3597, 0.553], ["Sc", 0.8734, 0.7556, 0.7761], ["O", 0.1569, 0.6416, 0.893], ["O", 0.0155, 0.5046, 0.3689], ["O", 0.707, 0.8101, 0.4352], ["Sc", 0.3428, 0.3825, 0.1675], ["Sc", 0.093, 0.8729, 0.6496], ["Hf", 0.3168, 0.7691, 0.4528], ["O", 0.2514, 0.7963, 0.719], ["O", 0.2071, 0.9041, 0.4978], ["O", 0.705, 0.4456, 0.0409], ["O", 0.761, 0.596, 0.7346], ["Sc", 0.338, 0.5991, 0.9674]]}, "run_times": ["r²SCAN and HSE06 on the channel's crystal in our DFT code (8 atoms): 44 s on 16 vCPUs (Intel Xeon).", "melt, quench and vibrations of the glass with PET-MAD, 6 runs (98 atoms): 1,134 to 1,281 s each on 4 vCPUs (Intel Xeon).", "r²SCAN relaxation of the glass in our DFT code, 6 runs (98 atoms): 154 to 332 s each on 16 vCPUs (AMD EPYC, Intel Xeon).", "levels of the glass in our DFT code, once with HSE06 and twice with dielectric-dependent PBE0, 6 runs (98 atoms): 350 to 711 s each on 16 vCPUs (AMD EPYC, Intel Xeon).", "melt and quench of the insulator on the channel with PET-MAD, 10 runs (230 atoms): 973 to 1,618 s each on 16 vCPUs (AMD EPYC).", "r²SCAN relaxation of the stack in our DFT code, 10 runs (230 atoms): 414 to 896 s each on 16 vCPUs (AMD EPYC, Intel Xeon)."]}